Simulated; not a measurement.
{"formula": "Na6Fe2(CO3)4(SO4)", "space_group": "Fddd", "property": "altermagnetism and spin splitting", "method": {"name": "r²SCAN+U (U = 2.5 eV on Fe)", "program": "dft", "known_error": "Its classing of a given order agreed with a second analysis for all 137 antiferromagnets in our tests, and r²SCAN overstated the largest splitting by 40% in the one metal that we set against photoemission (Yang et al., arXiv:2405.12575)."}, "notes": ["These values belong to the calculated collinear order, which may well not be the real one, and another order would have others.", "The remaining notes are on the crystal's structure and ground state.", "In our tests on oxides, the gap in r²SCAN with a U missed measured ones by 0.5 eV on average, and was about as often too wide as too narrow.", "r²SCAN+U can choose the wrong magnetic order, or give one to a crystal that really has none.", "With a U, an order of the d orbitals can distort a crystal far more than it really does."], "caution": "Some of these results are doubtful; see the notes after them.", "values": {"is_altermagnet": true, "largest_spin_moment_within_a_sphere_μB": 3.48, "wave_type": "d", "mean_splitting_in_the_top_1_eV_of_filled_states_eV": 0.021, "mean_splitting_in_the_bottom_1_eV_of_empty_states_eV": 0.016, "largest_splitting_in_those_filled_states_eV": 0.065, "is_clearly_below_other_sorts_of_order": false, "best_other_order_less_best_altermagnet_meV_per_magnetic_atom": 0.2}, "structure": {"origin_choice": 2, "cell": {"a": 13.797, "b": 13.896, "c": 13.998}, "sites": [["Na", "16e", 0.4087, 0.125, 0.125], ["Na", "16f", 0.125, 0.4093, 0.125], ["Na", "16g", 0.125, 0.125, 0.4106], ["Fe", "16c", 0, 0, 0], ["C", "32h", 0.0309, 0.0302, 0.221], ["S", "8b", 0.125, 0.125, 0.625], ["O", "32h", 0.0188, 0.0991, 0.2811], ["O", "32h", 0.0292, 0.2679, 0.4022], ["O", "32h", 0.0628, 0.0633, 0.5637], ["O", "32h", 0.1022, 0.2792, 0.018]], "relaxed_in": "r²SCAN+U (U = 2.5 eV on Fe)", "starting_structure": "a calculated one from the Materials Project"}, "ground_state": {"method": "r²SCAN+U", "program": "dft", "energy_above_hull_meV_per_atom": 0, "magnetic_order": "antiferromagnetic"}, "notes_on_the_results": {"notes": ["In the calculated order, spins are opposed in all of the Fe–Fe pairs at 4.90 Å and in all at 4.91 Å. The real crystal's pattern can be another.", "It is an altermagnet, of d-wave type. No translation or inversion takes one spin's atoms to the other's, but a twofold rotation does. So the two spins' bands are split, with a sign that changes across two surfaces through Γ. Of the orders that were searched, the best that isn't an altermagnet lies within 0.5 meV per Fe of it, which is too close to rank. That compares the best order of each sort on the structure and k-points of the search's rougher runs, and so leaves out what each gains by relaxing. The two oppose about the same shares of the near pairs of spins, so a list of orders by those shares may show them as one. An order that alternates from cell to cell is no altermagnet. For each of the 4 distinct ways to double the cell, the one that is most like this order was also run, with no atom moved from this order's own relaxed structure. The lowest of those, which alternates across the (001) planes, lies within 0.5 meV per Fe of it, which is too close to rank. The energy that is given for the best other order counts the lowest of the doubled cells too.", "The splittings leave out spin–orbit coupling, and are between each band and the same band of the other spin at its k-point. A mean splitting is over a mesh of 251 k-points that is skewed to keep off the planes where symmetry allows no splitting. The largest splitting found in the top 1 eV of the filled states is 0.065 eV, between −0.12 and −0.06 eV from the valence top, at a point near k = (0.1, 0.5, 0.5). Bands are paired in order of energy, which understates a splitting where they cross. Here k is in the reciprocal axes of the conventional cell.", "Its class and wave type belong to the distorted crystal, and can be others in space group Fd-3, with which the relaxation began.", "The remaining notes are on the crystal's structure and ground state.", "The crystal's relaxation began in space group Fd-3 with 58 atoms in the primitive cell, and didn't keep that symmetry."]}, "run_times": {"this_property": ["r²SCAN+U single point with band energies (58 atoms, 4×4×4 k-mesh, bands at 125 k-points, spin-polarised): 2.6 min on 16 vCPUs (AMD EPYC).", "r²SCAN+U single point, 5 runs (spin-polarised): from 54 s (58 atoms, 4×4×4 k-mesh) to 5.0 min (116 atoms, 32 k-points) on 16 vCPUs, summing to 13 min.", "Together these used 4.2 vCPU-hours."]}}